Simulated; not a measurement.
{"formula": "Ta5NbRu4", "space_group": "C2/m", "property": "Mössbauer parameters", "of": {"nucleus": "99Ru"}, "method": {"name": "r²SCAN", "program": "dft", "known_error": "In our tests its isomer shifts missed 11 measured ones by 0.06 mm/s on average, of a range of 1.9."}, "notes": ["The parameters are for atoms at rest. Velocities are for the γ ray of 89.4 keV. The coupling is eQVzz, for the excited level's tabulated quadrupole moment Q of +231 mb (Stone, IAEA, INDC(NDS)-0833, 2021). A site's number counts its element's sites in the structure's order.", "The isomer shift is against Ru metal, from the density at the nucleus by a straight line that is fitted to the measured shifts of 11 sites. Four of those are complex ions, which we calculated in salts of our own choice. We haven't compared this nucleus's calculated couplings with measured ones.", "Spin–orbit coupling is left out, which can move the gradients at and beside Ta. In our tests it moved some heavy elements' by next to nothing, and Bi's in Bi₂Se₃ by over half."], "structure": {"cell": {"a": 13.55, "b": 4.497, "c": 5.477, "beta": 105.66}, "sites": [["Ta", "2a", 0, 0, 0], ["Ta", "4i", 0.1997, 0, 0.2981], ["Ta", "4i", 0.401, 0, 0.1016], ["Nb", "2c", 0, 0, 0.5], ["Ru", "4i", 0.2038, 0, 0.8017], ["Ru", "4i", 0.3962, 0, 0.5907]], "relaxed_in": "r²SCAN", "starting_structure": "a calculated one from the Alexandria database"}, "values": {"sites": {"Ru1": {"isomer_shift_mm_per_s": -0.02, "quadrupole_coupling_mm_per_s": -0.31, "Vzz_1e21_V_per_m2": -3.94, "asymmetry": 0.0, "Vzz_axis": "at 53° to its shortest bond (to Ta)"}, "Ru2": {"isomer_shift_mm_per_s": 0.01, "quadrupole_coupling_mm_per_s": 0.34, "Vzz_1e21_V_per_m2": 4.4, "asymmetry": 0.02, "Vzz_axis": "at 52° to its shortest bond (to Ta)"}}, "mean_isomer_shift_mm_per_s": -0.01}, "ground_state": {"method": "r²SCAN", "program": "dft", "energy_above_hull_meV_per_atom": 55, "magnetic_order": "none"}, "notes_on_the_results": {"notes": ["By Löwdin's projections, Ru1's d orbitals hold 7.32 electrons, and dxy + dx²−y² − (dxz + dyz)/2 − dz² is −0.03, with z along the axis of Vzz; Ru2's d orbitals hold 7.29 electrons, and dxy + dx²−y² − (dxz + dyz)/2 − dz² is +0.04, with z along the axis of Vzz. These counts move charge from anions to cations, so they compare only between sites with like neighbours, and to about 0.03 electron. A positive imbalance makes Vzz more positive, but uneven p orbitals, which aren't counted, often outweigh it."]}, "run_times": {"this_property": ["r²SCAN single point with electric field gradients, 2 runs (10 atoms): 22 s (1,296 k-points) and 32 s (2,700 k-points) on 16 vCPUs (AMD EPYC).", "r²SCAN single point (10 atoms, 588 k-points): 18 s on 16 vCPUs (AMD EPYC).", "Together these used 19 vCPU-minutes."]}}